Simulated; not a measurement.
{"formula": "Cs2SbF8", "space_group": "C2/m", "property": "effective masses", "method": {"name": "r²SCAN without spin–orbit coupling or phonons, as the bare bands' conductivity masses, averaged over each edge's carriers at 300 K", "program": "The DFT code and BoltzTraP2 26.3.1"}, "notes": ["A carrier's mass is the harmonic mean over directions.", "The distance to the next band is the least at one k-point, among the states within 0.1 eV of the edge.", "A density-of-states mass is that of one band with both spins which would hold as many carriers.", "The moments are held in their order, which a real crystal may have lost at 300 K. Another order, even of nearly the same energy, can halve or double a heavy mass.", "Values are capped at 50 mₑ. A heavier mass is only rough, and the interpolation's noise can make it far too light.", "Coordinates of k are in the reciprocal axes of the conventional cell.", "The remaining notes are on the crystal's structure and ground state.", "Where the moments lie on non-metals, the gap in r²SCAN can be far narrower than a hybrid functional's.", "r²SCAN can choose the wrong magnetic order, or give one to a crystal that really has none."], "caution": "Some of these results are doubtful; see the notes after them.", "structure": {"cell": {"a": 12.266, "b": 8.682, "c": 5.252, "beta": 112.59}, "sites": [["Cs", "4i", 0.3258, 0, 0.7088], ["Sb", "2a", 0, 0, 0], ["F", "4i", 0.0921, 0, 0.7833], ["F", "4i", 0.4388, 0, 0.3109], ["F", "8j", 0.1012, 0.1538, 0.2277]], "relaxed_in": "r²SCAN", "starting_structure": "a calculated one from the Alexandria database"}, "values": {"electron_mass_mₑ": "over 50", "electron_masses_by_direction_mₑ": {"along c": "over 50", "normal to the bc plane": "over 50", "along b": "over 50"}, "electron_density_of_states_mass_mₑ": 20, "effective_density_of_conduction_states_at_300_K_per_cm3": 2.2e+21, "conduction_bottom_at": "zone-boundary point k = (0.5, 0.5, 0)", "distance_to_the_next_conduction_band_of_its_spin_eV": 2.42, "distance_to_the_conduction_bottom_of_the_other_spin_eV": 2.42, "hole_mass_mₑ": "over 50", "hole_masses_by_direction_mₑ": {"along c": "over 50", "along b": "over 50", "normal to the bc plane": "over 50"}, "hole_density_of_states_mass_mₑ": 21, "effective_density_of_valence_states_at_300_K_per_cm3": 2.5e+21, "valence_top_at": "Γ", "distance_to_the_next_valence_band_of_its_spin_eV": 0.15, "distance_to_the_valence_top_of_the_other_spin_eV": 0.39}, "ground_state": {"method": "r²SCAN", "program": "dft", "energy_above_hull_meV_per_atom": 44, "magnetic_order": "ferromagnetic", "kind_of_order_is_decided_in_this_method": false}, "notes_on_the_results": {"notes": ["The conduction band comes within 0.02 eV of its bottom at the zone-boundary point k = (1, 0, 0) too.", "Electrons, whose edge lies at the zone-boundary point k = (0.5, 0.5, 0): 66 mₑ along c, 6700 normal to the bc plane and 28000 along b, with a harmonic mean of 200. Their band comes within 0.02 eV of that edge at the zone-boundary point k = (1, 0, 0), where the gap counts as direct. Their density-of-states mass, that of one band with both spins which would hold as many carriers as all their valleys do, is 19.7 mₑ. At the edge's own wavevector, the next band of its spin lies 2.74 eV higher. Among the states within 0.1 eV of the edge, that vertical distance falls to about 2.42 eV. The other spin's edge lies about 2.42 eV higher.", "The valence band comes within 0.02 eV of its top at the zone-boundary point k = (1, 0, 0) too.", "Holes, whose edge lies at Γ: 94 mₑ along c, 15000 along b and 46000 normal to the bc plane, with a harmonic mean of 280. Their band comes within 0.02 eV of that edge at the zone-boundary point k = (1, 0, 0), where the gap counts as direct. Their density-of-states mass, that of one band with both spins which would hold as many carriers as all their valleys do, is 21.3 mₑ. At the edge's own wavevector, the next band of its spin lies 0.16 eV lower. Among the states within 0.1 eV of the edge, that vertical distance falls to about 0.15 eV. The other spin's edge lies about 0.39 eV lower.", "The gap of these bands, 2.43 eV, is well under HSE06's, 4.38, so their edges may be other states than the real ones, or have other shapes.", "The remaining notes are on the crystal's structure and ground state.", "The magnetic order is undecided, since the lowest states are too close to rank with confidence."], "on_the_method": {"known_error": "We have no test on magnets or on bands as narrow as its electrons' and holes', whose masses depend strongly on the functional, and whose real carriers often hop as small polarons."}}, "run_times": {"this_property": ["r²SCAN single point with band energies, 5 runs (11 atoms, 192 k-points, spin-polarised): from 7 s (bands at 28 k-points) to 32 s (bands at 320 k-points) on 16 vCPUs, summing to 92 s.", "BoltzTraP2, band interpolation and Boltzmann transport (11 atoms, 5 bands, 66 irreducible k-points): 5 s on 4 vCPUs (Intel Xeon).", "Together these used 25 vCPU-minutes."]}}